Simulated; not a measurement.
{"formula": "LaB6", "space_group": "Pm-3m", "property": "relaxed structure and ground state", "method": {"name": "r²SCAN", "program": "ABINIT 10.8.3", "in_general": "The crystal is relaxed with density functional theory in ABINIT, a plane-wave PAW code, using r²SCAN, a meta-GGA functional, with spin. DFT starts from a learned potential's guess (PET-MAD or PET-OMat) where that lies near the starting structure, and from the starting structure too where the guess goes far. A few collinear magnetic orders are tried wherever a moment survives, and the relaxation keeps the starting symmetry unless such an order lowers it. All this is at 0 K, for perfectly ordered crystals, without zero-point energy, spin–orbit coupling, a Hubbard U or long-range dispersion forces. ABINIT's PAW files are the JTH set, which was made with PBE."}, "structure": {"cell": {"a": 4.156}, "sites": [["La", "1a", 0, 0, 0], ["B", "6f", 0.2, 0.5, 0.5]], "relaxed_in": "r²SCAN", "starting_structure": "a measured one from the Crystallography Open Database", "before_relaxation": {"space_group": "Pm-3m", "cell": {"a": 4.157}, "sites": [["La", "1a", 0, 0, 0], ["B", "6f", 0.1985, 0.5, 0.5]]}}, "values": {"volume_Å3_per_atom": 10.26, "density_g_per_cm3": 4.71, "formation_energy_eV_per_atom": -0.619, "band_gap_eV": 0.0, "magnetic_order": "none"}, "measured": ["Measured at an unlisted temperature: a = 4.157 Å (source paper unknown; COD 2104747). The relaxed volume is 0.1% smaller. In the measured cell, the relaxed fractional coordinates put every atom within 0.01 Å of its measured place."], "notes_on_the_results": {"notes": ["Relaxed LaB₆: space group Pm-3m, 7 atoms in the primitive cell, 10.26 Å³ per atom, 4.71 g/cm³", "Neighbours: La has 24 B at 3.05 Å. B has 5 B (1 at 1.66 and 4 at 1.76 Å) and 4 La at 3.05 Å.", "Formation energy: −0.619 eV per atom, from double hcp La (space group P6_3/mmc) and α-rhombohedral B (space group R-3m).", "Magnetism: no moments survive from a start with parallel spins.", "Band gap (r²SCAN): none, so it is a metal. The density of states at the Fermi level, averaged over about 0.1 eV, is 0.12 per eV per atom."]}, "run_times": {"this_calculation": ["ABINIT, r²SCAN single point, 2 runs (7 atoms): 44 s (686 k-points) and 86 s (54 k-points, spin-polarised, light settings) on 16 vCPUs (AMD EPYC).", "The learned potential PET-OMat, finite-difference Hessian to precondition DFT's relaxation (7 atoms): 13 s on 4 vCPUs (AMD EPYC).", "ABINIT, r²SCAN relaxation (7 atoms, 256 k-points, 3 steps): 1.7 min on 16 vCPUs (AMD EPYC).", "ABINIT, r²SCAN single point with band energies (7 atoms, 686 k-points, bands at 78 k-points): 60 s on 16 vCPUs (AMD EPYC).", "Together these used 79 vCPU-minutes."]}}